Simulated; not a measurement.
{"formula": "Sr3Cu6P5", "space_group": "Pmmn", "property": "electric field gradients and quadrupole couplings", "method": {"name": "r²SCAN", "program": "dft", "known_error": "In our tests on 74 crystals, 83 quadrupole couplings of various elements lay typically 10% from the measured ones, and within 25% four times in five, though small ones can be far off."}, "notes": ["The gradients are for atoms at rest. Vzz is the tensor's principal value of largest size. A coupling is the size of eQVzz/h, for the isotope's tabulated quadrupole moment Q (Stone, IAEA, INDC(NDS)-0833, 2021). A site's number counts its element's sites in the structure's order."], "caution": "Some of these results are doubtful; see the notes after them.", "structure": {"origin_choice": 2, "cell": {"a": 3.957, "b": 12.077, "c": 10.127}, "sites": [["Sr", "2a", 0.25, 0.25, 0.2454], ["Sr", "4e", 0.25, 0.5939, 0.2524], ["Cu", "2b", 0.25, 0.75, 0.5043], ["Cu", "2b", 0.25, 0.75, 0.9871], ["Cu", "4e", 0.25, 0.0778, 0.0074], ["Cu", "4e", 0.25, 0.5657, 0.6107], ["P", "2a", 0.25, 0.25, 0.8923], ["P", "4e", 0.25, 0.1163, 0.506], ["P", "4e", 0.25, 0.5779, 0.8569]], "relaxed_in": "r²SCAN", "starting_structure": "a calculated one from the Alexandria database"}, "values": {"sites": {"Sr1": {"Vzz_1e21_V_per_m2": 1.33, "asymmetry": 0.45, "isotope": "87Sr", "quadrupole_coupling_size_MHz": 9.79, "highest_NQR_line_MHz": 1.6}, "Sr2": {"Vzz_1e21_V_per_m2": 2.55, "asymmetry": 0.84, "isotope": "87Sr", "quadrupole_coupling_size_MHz": 18.8, "highest_NQR_line_MHz": 2.95}, "Cu1": {"Vzz_1e21_V_per_m2": 6.34, "asymmetry": 0.31, "Vzz_axis": "along c", "isotope": "63Cu", "quadrupole_coupling_size_MHz": 33.7, "highest_NQR_line_MHz": 17.1}, "Cu2": {"Vzz_1e21_V_per_m2": -2.37, "asymmetry": 0.01, "Vzz_axis": "along a", "isotope": "63Cu", "quadrupole_coupling_size_MHz": 12.6, "highest_NQR_line_MHz": 6.3}, "Cu3": {"Vzz_1e21_V_per_m2": -0.88, "asymmetry": 0.84, "Vzz_axis": "along b", "isotope": "63Cu", "quadrupole_coupling_size_MHz": 4.66, "highest_NQR_line_MHz": 2.59}, "Cu4": {"Vzz_1e21_V_per_m2": -1.82, "asymmetry": 0.94, "Vzz_axis": "at 58° to its shortest bond (to P)", "isotope": "63Cu", "quadrupole_coupling_size_MHz": 9.66, "highest_NQR_line_MHz": 5.5}, "P1": {"Vzz_1e21_V_per_m2": -1.72, "asymmetry": 0.19}, "P2": {"Vzz_1e21_V_per_m2": -6.91, "asymmetry": 0.46}, "P3": {"Vzz_1e21_V_per_m2": 2.13, "asymmetry": 0.01}}}, "ground_state": {"method": "r²SCAN", "program": "dft", "energy_above_hull_meV_per_atom": 51, "magnetic_order": "none"}, "notes_on_the_results": {"notes": ["At Cu3, a coarser mesh of k-points changes the gradient by 13%.", "By Löwdin's projections, Cu1's d orbitals hold 9.73 electrons, and dxy + dx²−y² − (dxz + dyz)/2 − dz² is −0.08, with z along the axis of Vzz; Cu2's d orbitals hold 9.69 electrons, and dxy + dx²−y² − (dxz + dyz)/2 − dz² is +0.01, with z along the axis of Vzz; Cu4's d orbitals hold 9.70 electrons, and dxy + dx²−y² − (dxz + dyz)/2 − dz² is −0.03, with z along the axis of Vzz. These counts move charge from anions to cations, so they compare only between sites with like neighbours, and to about 0.03 electron. A positive imbalance makes Vzz more positive, but uneven p orbitals, which aren't counted, often outweigh it.", "At Sr1, Sr2, P1, P2 and P3, a coarser mesh of k-points may change the gradient by up to a quarter, or by 0.04 × 10²¹ V/m² where it is small.", "Where the asymmetry is near 1, Vzz's sign and axis say little."]}, "run_times": {"this_property": ["r²SCAN single point with electric field gradients, 2 runs (28 atoms): 38 s (108 k-points) and 55 s (216 k-points) on 16 vCPUs (Intel Xeon).", "r²SCAN single point (28 atoms, 192 k-points): 28 s on 16 vCPUs (AMD EPYC).", "Together these used 32 vCPU-minutes."]}}